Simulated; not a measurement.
{"material": "amorphous Ti₀.₆B₀.₄O₁.₃₁N₀.₃₃ on GaN", "family": "amorphous insulators on GaN and silicon carbide", "design": {"channel": "GaN", "host": "Ti", "guest": "B", "share": 0.4, "nitrogen": 0.2}, "what": "one periodic stack of amorphous Ti₀.₆B₀.₄O₁.₃₁N₀.₃₃ and GaN(0001), with two interfaces", "formula": "Ga120Ti28B19H18N137O68", "method": "Quenched from the melt with the learned potential PET-MAD, and partly relaxed in r²SCAN with the channel's inner planes held. The barriers use this stack's line-up, HSE06 edges for the channel, and dielectric-dependent PBE0 edges for the vibrating glass. The channel is two mirrored halves, whose backs are capped with hydrogen and face each other across a gap.", "check_against_measurements": {"summary": "Barriers for holes were compared with 18 photoemission values from three groups, mostly of simple oxides on GaN. A change of insulator within one group's values was 0.63 eV off, against 1.03 eV for predicting no change, but among the metal oxides alone it was hardly better than predicting no change. Barriers for electrons failed the same check (1.6 eV off, no better than no change), and oxynitrides, the interface's own dipole and the other properties are unchecked.", "properties": {"barrier for holes": {"bar": "missed, with an error in a change of 0.63 eV, where 0.5 was allowed and predicting no change gives 1.03", "least_change_taken_as_resolved": "0.65 eV"}}, "failed": {"barrier for electrons": "an error in a change of 1.63 eV, against a bar of 0.50 and 1.60 for predicting no change"}}, "known_limit": "Against 12 measured cases on GaN and SiC, ten of this method's conduction edges were within about 0.8 eV, as often high as low. MgO's was about 3 eV too low, and that of an oxide of Al and Ti 1.5 eV too high. So a change in the barrier for electrons between insulators was no better than predicting none.", "caveats": ["By our own rule, a cell is partly crystallised if its cations' strongest Bragg peak is over half a perfect crystal's. Glassy ones have 0.15 to 0.4 of it, and some lie between.", "The hybrid's gaps of these glasses can miss those of real films by about 2 eV either way. Silica's is 9.9 eV against a measured 8.9 (Afanas'ev and Stesmans, 2000), and MgO's barriers on GaN are 2.3 eV for holes and 0.1 for electrons, against a measured 1.2 and 2.8 (Supardan and colleagues, 2019)."], "against_photoemission": "This very pair wasn't compared. In the check's TiO₂ on GaN, the insulator's conduction edge over the channel's valence edge is 0.53 eV above one group's measured value, and the barrier for holes is 0.34 eV above one group's measured value. Nitrogen moves the valence edge, and this design may miss by another amount.", "quench_ps": 14.4, "partly_crystallised": false, "strongest_bragg_peak_of_the_cations": 0.256, "barriers_ev": {"electrons": 0.963, "holes": 0.208}, "r2scan_gap_at_one_k_point_ev": 1.512, "largest_force_left_ev_angstrom": 0.054, "structure_from_learned_potential": {"lattice_angstrom": [[9.567, 5.524, 0.0], [-9.567, 5.524, 0.0], [0.0, 0.0, 46.237]], "sites_fractional": [["Ga", 0.9928, 0.495, 0.6038], ["Ga", 0.1613, 0.8263, 0.61], ["Ga", 0.9926, 0.9985, 0.6064], ["Ga", 0.1591, 0.3329, 0.6071], ["Ga", 0.3272, 0.6658, 0.6003], ["Ga", 0.3291, 0.1723, 0.6101], ["Ga", 0.5008, 0.5005, 0.6063], ["Ga", 0.6564, 0.8334, 0.6085], ["Ga", 0.499, 0.009, 0.6053], ["Ga", 0.6603, 0.3306, 0.6039], ["Ga", 0.8284, 0.6632, 0.6072], ["Ga", 0.8297, 0.1661, 0.6037], ["N", 0.1603, 0.6629, 0.5915], ["N", 0.326, 0.0002, 0.5956], ["N", 0.1614, 0.1663, 0.5931], ["N", 0.3306, 0.4994, 0.5938], ["N", 0.4924, 0.8353, 0.5923], ["N", 0.4929, 0.3319, 0.5916], ["N", 0.6656, 0.6724, 0.5938], ["N", 0.8237, 0.995, 0.5931], ["N", 0.6646, 0.1655, 0.5907], ["N", 0.8275, 0.4976, 0.5916], ["N", 0.9979, 0.8321, 0.5944], ["N", 0.9966, 0.332, 0.5902], ["Ga", 0.1649, 0.6668, 0.5494], ["Ga", 0.3315, 0.0005, 0.5519], ["Ga", 0.1667, 0.1666, 0.5511], ["Ga", 0.3329, 0.498, 0.5502], ["Ga", 0.5009, 0.835, 0.5498], ["Ga", 0.4982, 0.3323, 0.5503], ["Ga", 0.6672, 0.6679, 0.5511], ["Ga", 0.8323, 0.9989, 0.5506], ["Ga", 0.6667, 0.1667, 0.5493], ["Ga", 0.8323, 0.4997, 0.5499], ["Ga", 0.0001, 0.8332, 0.5515], ["Ga", 0.0002, 0.3332, 0.5493], ["N", 0.0, 0.5, 0.5368], ["N", 0.1667, 0.8333, 0.5368], ["N", 0.0, 0.0, 0.5368], ["N", 0.1667, 0.3333, 0.5368], ["N", 0.3333, 0.6667, 0.5368], ["N", 0.3333, 0.1667, 0.5368], ["N", 0.5, 0.5, 0.5368], ["N", 0.6667, 0.8333, 0.5368], ["N", 0.5, 0.0, 0.5368], ["N", 0.6667, 0.3333, 0.5368], ["N", 0.8333, 0.6667, 0.5368], ["N", 0.8333, 0.1667, 0.5368], ["Ga", 0.0, 0.5, 0.4945], ["Ga", 0.1667, 0.8333, 0.4945], ["Ga", 0.0, 0.0, 0.4945], ["Ga", 0.1667, 0.3333, 0.4945], ["Ga", 0.3333, 0.6667, 0.4945], ["Ga", 0.3333, 0.1667, 0.4945], ["Ga", 0.5, 0.5, 0.4945], ["Ga", 0.6667, 0.8333, 0.4945], ["Ga", 0.5, 0.0, 0.4945], ["Ga", 0.6667, 0.3333, 0.4945], ["Ga", 0.8333, 0.6667, 0.4945], ["Ga", 0.8333, 0.1667, 0.4945], ["N", 0.1667, 0.6667, 0.4806], ["N", 0.3333, 1.0, 0.4806], ["N", 0.1667, 0.1667, 0.4806], ["N", 0.3333, 0.5, 0.4806], ["N", 0.5, 0.8333, 0.4806], ["N", 0.5, 0.3333, 0.4806], ["N", 0.6667, 0.6667, 0.4806], ["N", 0.8333, 1.0, 0.4806], ["N", 0.6667, 0.1667, 0.4806], ["N", 0.8333, 0.5, 0.4806], ["N", 0.0, 0.8333, 0.4806], ["N", 1.0, 0.3333, 0.4806], ["Ga", 0.1667, 0.6667, 0.4383], ["Ga", 0.3333, 1.0, 0.4383], ["Ga", 0.1667, 0.1667, 0.4383], ["Ga", 0.3333, 0.5, 0.4383], ["Ga", 0.5, 0.8333, 0.4383], ["Ga", 0.5, 0.3333, 0.4383], ["Ga", 0.6667, 0.6667, 0.4383], ["Ga", 0.8333, 1.0, 0.4383], ["Ga", 0.6667, 0.1667, 0.4383], ["Ga", 0.8333, 0.5, 0.4383], ["Ga", 0.0, 0.8333, 0.4383], ["Ga", 1.0, 0.3333, 0.4383], ["N", 0.0, 0.5, 0.4245], ["N", 0.1667, 0.8333, 0.4245], ["N", 0.0, 0.0, 0.4245], ["N", 0.1667, 0.3333, 0.4245], ["N", 0.3333, 0.6667, 0.4245], ["N", 0.3333, 0.1667, 0.4245], ["N", 0.5, 0.5, 0.4245], ["N", 0.6667, 0.8333, 0.4245], ["N", 0.5, 0.0, 0.4245], ["N", 0.6667, 0.3333, 0.4245], ["N", 0.8333, 0.6667, 0.4245], ["N", 0.8333, 0.1667, 0.4245], ["Ga", 0.0, 0.5, 0.3821], ["Ga", 0.1667, 0.8333, 0.3821], ["Ga", 0.0, 0.0, 0.3821], ["Ga", 0.1667, 0.3333, 0.3821], ["Ga", 0.3333, 0.6667, 0.3821], ["Ga", 0.3333, 0.1667, 0.3821], ["Ga", 0.5, 0.5, 0.3821], ["Ga", 0.6667, 0.8333, 0.3821], ["Ga", 0.5, 0.0, 0.3821], ["Ga", 0.6667, 0.3333, 0.3821], ["Ga", 0.8333, 0.6667, 0.3821], ["Ga", 0.8333, 0.1667, 0.3821], ["N", 0.1667, 0.6667, 0.3683], ["N", 0.3333, 1.0, 0.3683], ["N", 0.1667, 0.1667, 0.3683], ["N", 0.3333, 0.5, 0.3683], ["N", 0.5, 0.8333, 0.3683], ["N", 0.5, 0.3333, 0.3683], ["N", 0.6667, 0.6667, 0.3683], ["N", 0.8333, 1.0, 0.3683], ["N", 0.6667, 0.1667, 0.3683], ["N", 0.8333, 0.5, 0.3683], ["N", 0.0, 0.8333, 0.3683], ["N", 1.0, 0.3333, 0.3683], ["H", 0.3333, 1.0, 0.3462], ["H", 0.1667, 0.1667, 0.3462], ["H", 0.3333, 0.5, 0.3462], ["H", 0.5, 0.8333, 0.3462], ["H", 0.6667, 0.6667, 0.3462], ["H", 0.6667, 0.1667, 0.3462], ["H", 0.8333, 0.5, 0.3462], ["H", 0.0, 0.8333, 0.3462], ["H", 1.0, 0.3333, 0.3462], ["Ga", 0.9973, 0.4988, 0.002], ["Ga", 0.1611, 0.8297, 0.0009], ["Ga", 0.0074, 0.999, 0.9978], ["Ga", 0.1632, 0.3333, 0.0036], ["Ga", 0.3337, 0.6627, 0.0002], ["Ga", 0.3334, 0.1671, 0.0005], ["Ga", 0.4966, 0.4954, 0.0006], ["Ga", 0.671, 0.8277, 0.9985], ["Ga", 0.4982, 0.9982, 0.0067], ["Ga", 0.6657, 0.3358, 0.9999], ["Ga", 0.8302, 0.6661, 0.9982], ["Ga", 0.8305, 0.1634, 0.0038], ["N", 0.1684, 0.6655, 0.0134], ["N", 0.3309, 0.9979, 0.014], ["N", 0.1676, 0.1667, 0.0144], ["N", 0.3327, 0.4987, 0.0151], ["N", 0.5039, 0.8329, 0.013], ["N", 0.4998, 0.3318, 0.0146], ["N", 0.6626, 0.6621, 0.0141], ["N", 0.8368, 0.9965, 0.0132], ["N", 0.6627, 0.1672, 0.0146], ["N", 0.8319, 0.5017, 0.0143], ["N", 0.9951, 0.8304, 0.0142], ["N", 0.9942, 0.3319, 0.0163], ["Ga", 0.167, 0.6665, 0.0561], ["Ga", 0.3316, 0.0, 0.0569], ["Ga", 0.1662, 0.1659, 0.0563], ["Ga", 0.334, 0.4999, 0.0568], ["Ga", 0.5011, 0.8317, 0.0565], ["Ga", 0.5003, 0.3336, 0.0563], ["Ga", 0.6667, 0.6658, 0.0559], ["Ga", 0.8345, 0.9984, 0.0558], ["Ga", 0.6672, 0.1687, 0.0573], ["Ga", 0.833, 0.5011, 0.0561], ["Ga", 0.9982, 0.8327, 0.0559], ["Ga", 0.9996, 0.3338, 0.0576], ["N", 0.0, 0.5, 0.07], ["N", 0.1667, 0.8333, 0.07], ["N", 0.0, 0.0, 0.07], ["N", 0.1667, 0.3333, 0.07], ["N", 0.3333, 0.6667, 0.07], ["N", 0.3333, 0.1667, 0.07], ["N", 0.5, 0.5, 0.07], ["N", 0.6667, 0.8333, 0.07], ["N", 0.5, 0.0, 0.07], ["N", 0.6667, 0.3333, 0.07], ["N", 0.8333, 0.6667, 0.07], ["N", 0.8333, 0.1667, 0.07], ["Ga", 0.0, 0.5, 0.1123], ["Ga", 0.1667, 0.8333, 0.1123], ["Ga", 0.0, 0.0, 0.1123], ["Ga", 0.1667, 0.3333, 0.1123], ["Ga", 0.3333, 0.6667, 0.1123], ["Ga", 0.3333, 0.1667, 0.1123], ["Ga", 0.5, 0.5, 0.1123], ["Ga", 0.6667, 0.8333, 0.1123], ["Ga", 0.5, 0.0, 0.1123], ["Ga", 0.6667, 0.3333, 0.1123], ["Ga", 0.8333, 0.6667, 0.1123], ["Ga", 0.8333, 0.1667, 0.1123], ["N", 0.1667, 0.6667, 0.1262], ["N", 0.3333, 1.0, 0.1262], ["N", 0.1667, 0.1667, 0.1262], ["N", 0.3333, 0.5, 0.1262], ["N", 0.5, 0.8333, 0.1262], ["N", 0.5, 0.3333, 0.1262], ["N", 0.6667, 0.6667, 0.1262], ["N", 0.8333, 1.0, 0.1262], ["N", 0.6667, 0.1667, 0.1262], ["N", 0.8333, 0.5, 0.1262], ["N", 0.0, 0.8333, 0.1262], ["N", 1.0, 0.3333, 0.1262], ["Ga", 0.1667, 0.6667, 0.1685], ["Ga", 0.3333, 1.0, 0.1685], ["Ga", 0.1667, 0.1667, 0.1685], ["Ga", 0.3333, 0.5, 0.1685], ["Ga", 0.5, 0.8333, 0.1685], ["Ga", 0.5, 0.3333, 0.1685], ["Ga", 0.6667, 0.6667, 0.1685], ["Ga", 0.8333, 1.0, 0.1685], ["Ga", 0.6667, 0.1667, 0.1685], ["Ga", 0.8333, 0.5, 0.1685], ["Ga", 0.0, 0.8333, 0.1685], ["Ga", 1.0, 0.3333, 0.1685], ["N", 0.0, 0.5, 0.1824], ["N", 0.1667, 0.8333, 0.1824], ["N", 0.0, 0.0, 0.1824], ["N", 0.1667, 0.3333, 0.1824], ["N", 0.3333, 0.6667, 0.1824], ["N", 0.3333, 0.1667, 0.1824], ["N", 0.5, 0.5, 0.1824], ["N", 0.6667, 0.8333, 0.1824], ["N", 0.5, 0.0, 0.1824], ["N", 0.6667, 0.3333, 0.1824], ["N", 0.8333, 0.6667, 0.1824], ["N", 0.8333, 0.1667, 0.1824], ["Ga", 0.0, 0.5, 0.2247], ["Ga", 0.1667, 0.8333, 0.2247], ["Ga", 0.0, 0.0, 0.2247], ["Ga", 0.1667, 0.3333, 0.2247], ["Ga", 0.3333, 0.6667, 0.2247], ["Ga", 0.3333, 0.1667, 0.2247], ["Ga", 0.5, 0.5, 0.2247], ["Ga", 0.6667, 0.8333, 0.2247], ["Ga", 0.5, 0.0, 0.2247], ["Ga", 0.6667, 0.3333, 0.2247], ["Ga", 0.8333, 0.6667, 0.2247], ["Ga", 0.8333, 0.1667, 0.2247], ["N", 0.1667, 0.6667, 0.2385], ["N", 0.3333, 1.0, 0.2385], ["N", 0.1667, 0.1667, 0.2385], ["N", 0.3333, 0.5, 0.2385], ["N", 0.5, 0.8333, 0.2385], ["N", 0.5, 0.3333, 0.2385], ["N", 0.6667, 0.6667, 0.2385], ["N", 0.8333, 1.0, 0.2385], ["N", 0.6667, 0.1667, 0.2385], ["N", 0.8333, 0.5, 0.2385], ["N", 0.0, 0.8333, 0.2385], ["N", 1.0, 0.3333, 0.2385], ["H", 0.3333, 1.0, 0.2606], ["H", 0.1667, 0.1667, 0.2606], ["H", 0.3333, 0.5, 0.2606], ["H", 0.5, 0.8333, 0.2606], ["H", 0.6667, 0.6667, 0.2606], ["H", 0.6667, 0.1667, 0.2606], ["H", 0.8333, 0.5, 0.2606], ["H", 0.0, 0.8333, 0.2606], ["H", 1.0, 0.3333, 0.2606], ["N", 0.1068, 0.3219, 0.6473], ["O", 0.785, 0.7034, 0.8586], ["Ti", 0.8195, 0.4882, 0.9411], ["Ti", 0.9691, 0.6194, 0.6665], ["O", 0.4908, 0.5656, 0.8571], ["O", 0.6039, 0.8414, 0.6469], ["O", 0.4719, 0.9883, 0.8019], ["O", 0.3114, 0.4384, 0.7349], ["Ti", 0.4534, 0.6278, 0.9335], ["O", 0.6234, 0.3127, 0.6896], ["O", 0.3694, 0.6523, 0.8078], ["O", 0.6321, 0.1784, 0.8394], ["B", 0.7237, 0.7046, 0.9448], ["O", 0.8615, 0.344, 0.9152], ["Ti", 0.9664, 0.7443, 0.7612], ["O", 0.4871, 0.0417, 0.8835], ["O", 0.6432, 0.6497, 0.9187], ["O", 0.622, 0.4214, 0.8567], ["Ti", 0.1553, 0.3618, 0.7546], ["O", 0.5359, 0.0557, 0.7042], ["O", 0.5055, 0.8617, 0.852], ["O", 0.5107, 0.3191, 0.9064], ["O", 0.5332, 0.0119, 0.6463], ["O", 0.9094, 0.9049, 0.8987], ["O", 0.8023, 0.5417, 0.9035], ["Ti", 0.2568, 0.0095, 0.7595], ["N", 0.4105, 0.9717, 0.7521], ["Ti", 0.5517, 0.2385, 0.8732], ["O", 0.1256, 0.343, 0.9656], ["O", 0.4655, 0.4361, 0.8043], ["O", 0.3368, 0.4483, 0.9146], ["B", 0.4516, 0.0525, 0.7253], ["O", 0.6742, 0.3561, 0.9601], ["N", 0.0825, 0.3668, 0.9088], ["N", 0.3155, 0.2049, 0.6506], ["O", 0.8467, 0.2047, 0.6438], ["O", 0.1832, 0.5104, 0.7749], ["O", 0.4007, 0.1473, 0.7278], ["Ti", 0.647, 0.1805, 0.672], ["B", 0.1968, 0.3492, 0.9139], ["N", 0.1164, 0.9135, 0.7313], ["B", 0.1807, 0.175, 0.784], ["N", 0.0637, 0.0091, 0.9581], ["O", 0.3737, 0.7861, 0.6633], ["B", 0.0472, 0.9386, 0.8973], ["O", 0.0984, 0.887, 0.9174], ["Ti", 0.8516, 0.0327, 0.6838], ["N", 0.1458, 0.7574, 0.648], ["Ti", 0.748, 0.9927, 0.9397], ["O", 0.8543, 0.8112, 0.7461], ["B", 0.5191, 0.0174, 0.7732], ["Ti", 0.8378, 0.8149, 0.828], ["O", 0.9189, 0.4914, 0.6985], ["Ti", 0.4368, 0.3845, 0.8415], ["O", 0.5387, 0.6481, 0.7261], ["B", 0.1792, 0.3351, 0.8238], ["O", 0.9496, 0.1183, 0.9322], ["O", 0.3668, 0.1868, 0.9614], ["Ti", 0.7896, 0.1757, 0.7353], ["B", 0.8695, 0.473, 0.7257], ["O", 0.9802, 0.4547, 0.6441], ["O", 0.1467, 0.8441, 0.781], ["Ti", 0.4506, 0.9955, 0.8402], ["O", 0.6687, 0.7769, 0.8124], ["Ti", 0.5075, 0.7088, 0.8325], ["Ti", 0.5399, 0.915, 0.8956], ["Ti", 0.207, 0.0873, 0.8429], ["O", 0.5302, 0.5026, 0.6447], ["B", 0.1039, 0.9093, 0.9469], ["O", 0.1583, 0.4471, 0.8265], ["O", 0.0402, 0.9265, 0.827], ["Ti", 0.9983, 0.4895, 0.8341], ["B", 0.2557, 0.8019, 0.6684], ["O", 0.9852, 0.6401, 0.846], ["B", 0.4618, 0.4961, 0.7296], ["O", 0.7551, 0.349, 0.7354], ["O", 0.7907, 0.1736, 0.693], ["N", 0.4041, 0.1847, 0.8502], ["O", 0.8073, 0.1579, 0.9642], ["O", 0.5825, 0.9813, 0.9333], ["B", 0.5313, 0.4085, 0.7818], ["N", 0.4757, 0.4153, 0.7032], ["O", 0.7764, 0.8405, 0.6865], ["Ti", 0.4043, 0.3195, 0.9362], ["O", 0.1488, 0.2739, 0.7958], ["O", 0.4738, 0.4782, 0.9604], ["B", 0.5052, 0.8757, 0.6533], ["O", 0.2438, 0.8497, 0.6957], ["O", 0.1498, 0.837, 0.9624], ["N", 0.1373, 0.1466, 0.7552], ["O", 0.6098, 0.276, 0.6412], ["O", 0.1359, 0.0345, 0.8785], ["O", 0.9812, 0.0229, 0.6459], ["Ti", 0.0926, 0.7816, 0.8209], ["B", 0.0665, 0.1131, 0.9391], ["Ti", 0.6825, 0.5679, 0.884], ["O", 0.2557, 0.913, 0.8403], ["O", 0.9284, 0.5824, 0.7459], ["N", 0.5351, 0.4529, 0.7534], ["O", 0.9946, 0.7571, 0.6932], ["B", 0.9795, 0.328, 0.647], ["O", 0.5869, 0.3224, 0.7888], ["B", 0.1191, 0.839, 0.7055], ["O", 0.9692, 0.288, 0.7432], ["Ti", 0.6881, 0.2442, 0.8011], ["Ti", 0.5567, 0.3356, 0.7265], ["N", 0.0374, 0.1165, 0.6974], ["Ti", 0.4939, 0.3544, 0.6659], ["Ti", 0.1372, 0.1777, 0.6616], ["O", 0.2543, 0.1212, 0.7965], ["O", 0.8396, 0.6218, 0.6452], ["O", 0.8952, 0.716, 0.7985], ["N", 0.6674, 0.1145, 0.7699], ["Ti", 0.0018, 0.015, 0.7317], ["O", 0.3657, 0.6582, 0.9614], ["O", 0.4357, 0.7349, 0.9053], ["Ti", 0.9752, 0.3145, 0.9454], ["N", 0.2331, 0.2782, 0.8439], ["O", 0.8462, 0.962, 0.8524], ["O", 0.9672, 0.4768, 0.9619], ["B", 0.2234, 0.5739, 0.802], ["O", 0.9505, 0.3874, 0.867], ["Ti", 0.7095, 0.7989, 0.7225], ["B", 0.8351, 0.9451, 0.8809], ["N", 0.6907, 0.812, 0.9569], ["O", 0.8639, 0.3822, 0.8082], ["N", 0.8046, 0.65, 0.9572], ["O", 0.1477, 0.6413, 0.8112], ["N", 0.8019, 0.0018, 0.7271], ["O", 0.7338, 0.9601, 0.8966], ["B", 0.9671, 0.3691, 0.8952], ["O", 0.1898, 0.2207, 0.9248]]}, "structure_after_r2scan": {"lattice_angstrom": [[9.567, 5.524, 0.0], [-9.567, 5.524, 0.0], [0.0, 0.0, 46.237]], "sites_fractional": [["Ga", 0.9973, 0.4995, 0.6038], ["Ga", 0.1643, 0.8303, 0.6088], ["Ga", 0.9949, 0.0011, 0.6069], ["Ga", 0.1616, 0.3359, 0.6076], ["Ga", 0.3308, 0.6708, 0.6033], ["Ga", 0.3336, 0.1751, 0.6102], ["Ga", 0.5037, 0.5018, 0.6067], ["Ga", 0.6611, 0.8341, 0.6075], ["Ga", 0.5029, 0.0104, 0.6052], ["Ga", 0.661, 0.3306, 0.6042], ["Ga", 0.8312, 0.6645, 0.6077], ["Ga", 0.8323, 0.1713, 0.6039], ["N", 0.1646, 0.666, 0.5914], ["N", 0.3305, 0.0034, 0.5952], ["N", 0.164, 0.1688, 0.5935], ["N", 0.334, 0.5034, 0.5946], ["N", 0.496, 0.8367, 0.5921], ["N", 0.4955, 0.3342, 0.5913], ["N", 0.6689, 0.6726, 0.5935], ["N", 0.8273, 0.9998, 0.5932], ["N", 0.6669, 0.1674, 0.5902], ["N", 0.8296, 0.4986, 0.592], ["N", 0.9992, 0.8345, 0.5942], ["N", 0.9997, 0.3352, 0.5902], ["Ga", 0.1663, 0.667, 0.5497], ["Ga", 0.3324, 0.0011, 0.5519], ["Ga", 0.167, 0.1671, 0.5515], ["Ga", 0.3333, 0.4993, 0.5511], ["Ga", 0.5003, 0.8344, 0.5501], ["Ga", 0.4984, 0.3325, 0.5503], ["Ga", 0.6676, 0.6676, 0.5512], ["Ga", 0.8327, 0.9997, 0.5509], ["Ga", 0.6669, 0.1669, 0.5493], ["Ga", 0.8324, 0.4998, 0.5503], ["Ga", 0.0, 0.8335, 0.5516], ["Ga", 0.0005, 0.3335, 0.5494], ["N", 0.0, 0.5, 0.5368], ["N", 0.1667, 0.8333, 0.5368], ["N", 0.0, 0.0, 0.5368], ["N", 0.1667, 0.3333, 0.5368], ["N", 0.3333, 0.6667, 0.5368], ["N", 0.3333, 0.1667, 0.5368], ["N", 0.5, 0.5, 0.5368], ["N", 0.6667, 0.8333, 0.5368], ["N", 0.5, 0.0, 0.5368], ["N", 0.6667, 0.3333, 0.5368], ["N", 0.8333, 0.6667, 0.5368], ["N", 0.8333, 0.1667, 0.5368], ["Ga", 0.0, 0.5, 0.4945], ["Ga", 0.1667, 0.8333, 0.4945], ["Ga", 0.0, 0.0, 0.4945], ["Ga", 0.1667, 0.3333, 0.4945], ["Ga", 0.3333, 0.6667, 0.4945], ["Ga", 0.3333, 0.1667, 0.4945], ["Ga", 0.5, 0.5, 0.4945], ["Ga", 0.6667, 0.8333, 0.4945], ["Ga", 0.5, 0.0, 0.4945], ["Ga", 0.6667, 0.3333, 0.4945], ["Ga", 0.8333, 0.6667, 0.4945], ["Ga", 0.8333, 0.1667, 0.4945], ["N", 0.1667, 0.6667, 0.4806], ["N", 0.3333, 1.0, 0.4806], ["N", 0.1667, 0.1667, 0.4806], ["N", 0.3333, 0.5, 0.4806], ["N", 0.5, 0.8333, 0.4806], ["N", 0.5, 0.3333, 0.4806], ["N", 0.6667, 0.6667, 0.4806], ["N", 0.8333, 1.0, 0.4806], ["N", 0.6667, 0.1667, 0.4806], ["N", 0.8333, 0.5, 0.4806], ["N", 0.0, 0.8333, 0.4806], ["N", 1.0, 0.3333, 0.4806], ["Ga", 0.1667, 0.6667, 0.4383], ["Ga", 0.3333, 1.0, 0.4383], ["Ga", 0.1667, 0.1667, 0.4383], ["Ga", 0.3333, 0.5, 0.4383], ["Ga", 0.5, 0.8333, 0.4383], ["Ga", 0.5, 0.3333, 0.4383], ["Ga", 0.6667, 0.6667, 0.4383], ["Ga", 0.8333, 1.0, 0.4383], ["Ga", 0.6667, 0.1667, 0.4383], ["Ga", 0.8333, 0.5, 0.4383], ["Ga", 0.0, 0.8333, 0.4383], ["Ga", 1.0, 0.3333, 0.4383], ["N", 0.0, 0.5, 0.4245], ["N", 0.1667, 0.8333, 0.4245], ["N", 0.0, 0.0, 0.4245], ["N", 0.1667, 0.3333, 0.4245], ["N", 0.3333, 0.6667, 0.4245], ["N", 0.3333, 0.1667, 0.4245], ["N", 0.5, 0.5, 0.4245], ["N", 0.6667, 0.8333, 0.4245], ["N", 0.5, 0.0, 0.4245], ["N", 0.6667, 0.3333, 0.4245], ["N", 0.8333, 0.6667, 0.4245], ["N", 0.8333, 0.1667, 0.4245], ["Ga", 0.0, 0.5, 0.3821], ["Ga", 0.1667, 0.8333, 0.3821], ["Ga", 0.0, 0.0, 0.3821], ["Ga", 0.1667, 0.3333, 0.3821], ["Ga", 0.3333, 0.6667, 0.3821], ["Ga", 0.3333, 0.1667, 0.3821], ["Ga", 0.5, 0.5, 0.3821], ["Ga", 0.6667, 0.8333, 0.3821], ["Ga", 0.5, 0.0, 0.3821], ["Ga", 0.6667, 0.3333, 0.3821], ["Ga", 0.8333, 0.6667, 0.3821], ["Ga", 0.8333, 0.1667, 0.3821], ["N", 0.1667, 0.6667, 0.3683], ["N", 0.3333, 1.0, 0.3683], ["N", 0.1667, 0.1667, 0.3683], ["N", 0.3333, 0.5, 0.3683], ["N", 0.5, 0.8333, 0.3683], ["N", 0.5, 0.3333, 0.3683], ["N", 0.6667, 0.6667, 0.3683], ["N", 0.8333, 1.0, 0.3683], ["N", 0.6667, 0.1667, 0.3683], ["N", 0.8333, 0.5, 0.3683], ["N", 0.0, 0.8333, 0.3683], ["N", 1.0, 0.3333, 0.3683], ["H", 0.3333, 1.0, 0.3462], ["H", 0.1667, 0.1667, 0.3462], ["H", 0.3333, 0.5, 0.3462], ["H", 0.5, 0.8333, 0.3462], ["H", 0.6667, 0.6667, 0.3462], ["H", 0.6667, 0.1667, 0.3462], ["H", 0.8333, 0.5, 0.3462], ["H", 0.0, 0.8333, 0.3462], ["H", 1.0, 0.3333, 0.3462], ["Ga", 0.001, 0.4983, 0.0016], ["Ga", 0.1651, 0.8294, 0.0012], ["Ga", 0.0118, 0.9985, 0.9975], ["Ga", 0.167, 0.3338, 0.0032], ["Ga", 0.3382, 0.6628, 0.9991], ["Ga", 0.3367, 0.1671, 0.0007], ["Ga", 0.5002, 0.4954, 0.0003], ["Ga", 0.6749, 0.8277, 0.9982], ["Ga", 0.5011, 0.999, 0.006], ["Ga", 0.6686, 0.3358, 0.9994], ["Ga", 0.8342, 0.6659, 0.9986], ["Ga", 0.8343, 0.1637, 0.0033], ["N", 0.1725, 0.6648, 0.0133], ["N", 0.3341, 0.9981, 0.0144], ["N", 0.1708, 0.167, 0.0144], ["N", 0.3367, 0.4994, 0.0149], ["N", 0.5072, 0.8337, 0.0126], ["N", 0.5035, 0.3325, 0.0147], ["N", 0.666, 0.6622, 0.0141], ["N", 0.8403, 0.9967, 0.0131], ["N", 0.6663, 0.1674, 0.0143], ["N", 0.8354, 0.501, 0.0143], ["N", 0.9993, 0.8309, 0.0144], ["N", 0.9978, 0.3319, 0.0162], ["Ga", 0.1676, 0.6662, 0.0558], ["Ga", 0.3321, 0.0001, 0.0569], ["Ga", 0.1665, 0.1659, 0.0562], ["Ga", 0.3344, 0.5001, 0.0565], ["Ga", 0.5013, 0.8317, 0.0561], ["Ga", 0.5008, 0.3339, 0.0562], ["Ga", 0.6669, 0.6658, 0.0558], ["Ga", 0.8349, 0.9984, 0.0555], ["Ga", 0.6675, 0.1687, 0.0569], ["Ga", 0.8334, 0.501, 0.056], ["Ga", 0.9986, 0.8329, 0.0559], ["Ga", 0.9999, 0.3338, 0.0573], ["N", 0.0, 0.5, 0.07], ["N", 0.1667, 0.8333, 0.07], ["N", 0.0, 0.0, 0.07], ["N", 0.1667, 0.3333, 0.07], ["N", 0.3333, 0.6667, 0.07], ["N", 0.3333, 0.1667, 0.07], ["N", 0.5, 0.5, 0.07], ["N", 0.6667, 0.8333, 0.07], ["N", 0.5, 0.0, 0.07], ["N", 0.6667, 0.3333, 0.07], ["N", 0.8333, 0.6667, 0.07], ["N", 0.8333, 0.1667, 0.07], ["Ga", 0.0, 0.5, 0.1123], ["Ga", 0.1667, 0.8333, 0.1123], ["Ga", 0.0, 0.0, 0.1123], ["Ga", 0.1667, 0.3333, 0.1123], ["Ga", 0.3333, 0.6667, 0.1123], ["Ga", 0.3333, 0.1667, 0.1123], ["Ga", 0.5, 0.5, 0.1123], ["Ga", 0.6667, 0.8333, 0.1123], ["Ga", 0.5, 0.0, 0.1123], ["Ga", 0.6667, 0.3333, 0.1123], ["Ga", 0.8333, 0.6667, 0.1123], ["Ga", 0.8333, 0.1667, 0.1123], ["N", 0.1667, 0.6667, 0.1262], ["N", 0.3333, 1.0, 0.1262], ["N", 0.1667, 0.1667, 0.1262], ["N", 0.3333, 0.5, 0.1262], ["N", 0.5, 0.8333, 0.1262], ["N", 0.5, 0.3333, 0.1262], ["N", 0.6667, 0.6667, 0.1262], ["N", 0.8333, 1.0, 0.1262], ["N", 0.6667, 0.1667, 0.1262], ["N", 0.8333, 0.5, 0.1262], ["N", 0.0, 0.8333, 0.1262], ["N", 1.0, 0.3333, 0.1262], ["Ga", 0.1667, 0.6667, 0.1685], ["Ga", 0.3333, 1.0, 0.1685], ["Ga", 0.1667, 0.1667, 0.1685], ["Ga", 0.3333, 0.5, 0.1685], ["Ga", 0.5, 0.8333, 0.1685], ["Ga", 0.5, 0.3333, 0.1685], ["Ga", 0.6667, 0.6667, 0.1685], ["Ga", 0.8333, 1.0, 0.1685], ["Ga", 0.6667, 0.1667, 0.1685], ["Ga", 0.8333, 0.5, 0.1685], ["Ga", 0.0, 0.8333, 0.1685], ["Ga", 1.0, 0.3333, 0.1685], ["N", 0.0, 0.5, 0.1824], ["N", 0.1667, 0.8333, 0.1824], ["N", 0.0, 0.0, 0.1824], ["N", 0.1667, 0.3333, 0.1824], ["N", 0.3333, 0.6667, 0.1824], ["N", 0.3333, 0.1667, 0.1824], ["N", 0.5, 0.5, 0.1824], ["N", 0.6667, 0.8333, 0.1824], ["N", 0.5, 0.0, 0.1824], ["N", 0.6667, 0.3333, 0.1824], ["N", 0.8333, 0.6667, 0.1824], ["N", 0.8333, 0.1667, 0.1824], ["Ga", 0.0, 0.5, 0.2247], ["Ga", 0.1667, 0.8333, 0.2247], ["Ga", 0.0, 0.0, 0.2247], ["Ga", 0.1667, 0.3333, 0.2247], ["Ga", 0.3333, 0.6667, 0.2247], ["Ga", 0.3333, 0.1667, 0.2247], ["Ga", 0.5, 0.5, 0.2247], ["Ga", 0.6667, 0.8333, 0.2247], ["Ga", 0.5, 0.0, 0.2247], ["Ga", 0.6667, 0.3333, 0.2247], ["Ga", 0.8333, 0.6667, 0.2247], ["Ga", 0.8333, 0.1667, 0.2247], ["N", 0.1667, 0.6667, 0.2385], ["N", 0.3333, 1.0, 0.2385], ["N", 0.1667, 0.1667, 0.2385], ["N", 0.3333, 0.5, 0.2385], ["N", 0.5, 0.8333, 0.2385], ["N", 0.5, 0.3333, 0.2385], ["N", 0.6667, 0.6667, 0.2385], ["N", 0.8333, 1.0, 0.2385], ["N", 0.6667, 0.1667, 0.2385], ["N", 0.8333, 0.5, 0.2385], ["N", 0.0, 0.8333, 0.2385], ["N", 1.0, 0.3333, 0.2385], ["H", 0.3333, 1.0, 0.2606], ["H", 0.1667, 0.1667, 0.2606], ["H", 0.3333, 0.5, 0.2606], ["H", 0.5, 0.8333, 0.2606], ["H", 0.6667, 0.6667, 0.2606], ["H", 0.6667, 0.1667, 0.2606], ["H", 0.8333, 0.5, 0.2606], ["H", 0.0, 0.8333, 0.2606], ["H", 1.0, 0.3333, 0.2606], ["N", 0.106, 0.3208, 0.6474], ["O", 0.8276, 0.7102, 0.8575], ["Ti", 0.8305, 0.4927, 0.942], ["Ti", 0.9819, 0.6348, 0.6668], ["O", 0.5352, 0.5767, 0.8587], ["O", 0.6112, 0.8315, 0.646], ["O", 0.5096, 0.0022, 0.801], ["O", 0.341, 0.4359, 0.7334], ["Ti", 0.4683, 0.626, 0.9333], ["O", 0.6529, 0.3108, 0.6882], ["O", 0.4037, 0.653, 0.8099], ["O", 0.6644, 0.1804, 0.8407], ["B", 0.7362, 0.7056, 0.9448], ["O", 0.8791, 0.3432, 0.9139], ["Ti", 0.0088, 0.7486, 0.7618], ["O", 0.5108, 0.0404, 0.883], ["O", 0.6606, 0.6536, 0.9183], ["O", 0.6524, 0.425, 0.8598], ["Ti", 0.1906, 0.3651, 0.7547], ["O", 0.5537, 0.046, 0.7007], ["O", 0.5416, 0.8682, 0.8515], ["O", 0.52, 0.3017, 0.9079], ["O", 0.5485, 0.0079, 0.6449], ["O", 0.9365, 0.9121, 0.8982], ["O", 0.8206, 0.5468, 0.9049], ["Ti", 0.3, 0.0075, 0.7608], ["N", 0.4516, 0.969, 0.7508], ["Ti", 0.5785, 0.2395, 0.8748], ["O", 0.1379, 0.346, 0.9652], ["O", 0.5046, 0.4416, 0.806], ["O", 0.355, 0.4466, 0.9141], ["B", 0.4844, 0.0485, 0.7242], ["O", 0.6819, 0.3556, 0.9598], ["N", 0.1021, 0.3692, 0.9088], ["N", 0.3232, 0.2104, 0.6505], ["O", 0.8473, 0.2291, 0.6428], ["O", 0.2252, 0.5163, 0.7753], ["O", 0.4381, 0.1464, 0.7282], ["Ti", 0.6682, 0.1773, 0.6707], ["B", 0.2146, 0.3491, 0.914], ["N", 0.1579, 0.9156, 0.7326], ["B", 0.2185, 0.1795, 0.7835], ["N", 0.0739, 0.0085, 0.9581], ["O", 0.3744, 0.7762, 0.6557], ["B", 0.0749, 0.947, 0.897], ["O", 0.1254, 0.8979, 0.9177], ["Ti", 0.8703, 0.0239, 0.6872], ["N", 0.1523, 0.7711, 0.647], ["Ti", 0.7651, 0.9923, 0.9395], ["O", 0.8946, 0.8134, 0.7468], ["B", 0.5586, 0.0228, 0.7724], ["Ti", 0.874, 0.8221, 0.8269], ["O", 0.942, 0.5046, 0.6977], ["Ti", 0.4706, 0.3889, 0.8429], ["O", 0.5716, 0.647, 0.7304], ["B", 0.2142, 0.3386, 0.8236], ["O", 0.9648, 0.1213, 0.9318], ["O", 0.3769, 0.1833, 0.9622], ["Ti", 0.828, 0.1825, 0.7353], ["B", 0.9014, 0.4813, 0.7254], ["O", 0.0024, 0.4744, 0.6439], ["O", 0.1873, 0.8457, 0.7821], ["Ti", 0.4866, 0.0016, 0.8397], ["O", 0.7037, 0.7793, 0.8111], ["Ti", 0.5474, 0.7156, 0.8328], ["Ti", 0.5602, 0.912, 0.895], ["Ti", 0.2398, 0.0916, 0.8427], ["O", 0.5418, 0.4973, 0.6445], ["B", 0.1187, 0.9117, 0.9471], ["O", 0.19, 0.4479, 0.8268], ["O", 0.0758, 0.9338, 0.8264], ["Ti", 0.0304, 0.4886, 0.834], ["B", 0.2644, 0.799, 0.6655], ["O", 0.0217, 0.6406, 0.847], ["B", 0.4933, 0.4928, 0.7308], ["O", 0.7875, 0.3567, 0.735], ["O", 0.8139, 0.1653, 0.6931], ["N", 0.4383, 0.1914, 0.8503], ["O", 0.8203, 0.1582, 0.9638], ["O", 0.6023, 0.983, 0.9325], ["B", 0.5622, 0.4053, 0.7832], ["N", 0.5175, 0.4223, 0.7037], ["O", 0.7839, 0.8317, 0.6889], ["Ti", 0.4184, 0.3152, 0.9366], ["O", 0.1908, 0.2813, 0.7955], ["O", 0.4882, 0.4785, 0.9602], ["B", 0.5151, 0.8698, 0.6509], ["O", 0.2611, 0.8341, 0.6942], ["O", 0.1582, 0.8342, 0.9627], ["N", 0.1655, 0.1507, 0.7554], ["O", 0.6022, 0.2637, 0.6403], ["O", 0.1646, 0.0406, 0.878], ["O", 0.985, 0.0266, 0.6463], ["Ti", 0.1269, 0.7828, 0.8218], ["B", 0.0802, 0.114, 0.939], ["Ti", 0.7123, 0.5837, 0.8829], ["O", 0.291, 0.9211, 0.84], ["O", 0.9689, 0.5866, 0.7461], ["N", 0.5556, 0.4397, 0.7545], ["O", 0.0186, 0.7739, 0.6943], ["B", 0.9871, 0.3415, 0.6473], ["O", 0.6211, 0.3232, 0.7906], ["B", 0.1471, 0.8403, 0.706], ["O", 0.0074, 0.2994, 0.7416], ["Ti", 0.7212, 0.2439, 0.8021], ["Ti", 0.591, 0.3351, 0.7267], ["N", 0.0629, 0.1088, 0.6979], ["Ti", 0.5109, 0.3514, 0.6656], ["Ti", 0.1453, 0.1804, 0.6615], ["O", 0.2929, 0.1251, 0.7954], ["O", 0.848, 0.6306, 0.6457], ["O", 0.9352, 0.7202, 0.7994], ["N", 0.7059, 0.1216, 0.7697], ["Ti", 0.0392, 0.0136, 0.7323], ["O", 0.3783, 0.6578, 0.9608], ["O", 0.4536, 0.7317, 0.9044], ["Ti", 0.9868, 0.3149, 0.9445], ["N", 0.268, 0.283, 0.844], ["O", 0.8704, 0.9635, 0.8519], ["O", 0.9761, 0.4767, 0.9617], ["B", 0.2581, 0.5759, 0.8027], ["O", 0.973, 0.3799, 0.866], ["Ti", 0.7388, 0.7978, 0.7263], ["B", 0.8596, 0.9489, 0.8804], ["N", 0.7006, 0.8108, 0.9569], ["O", 0.8984, 0.3824, 0.8076], ["N", 0.8156, 0.651, 0.9578], ["O", 0.1817, 0.6435, 0.8115], ["N", 0.8334, 0.0032, 0.7296], ["O", 0.7547, 0.9583, 0.8964], ["B", 0.9869, 0.3678, 0.8946], ["O", 0.205, 0.22, 0.9252]]}, "definitions": "The barrier for holes is the channel's valence edge less the insulator's, and that for electrons is the insulator's conduction edge less the channel's. By our own rule, the glass's valence edge passes over one filled level for every 20 anions, which in oxides usually puts it 0.2 to 0.7 eV under the highest, and with nitrogen can put it further. Its conduction edge passes over up to as many empty levels that are spread over fewer than ten atoms.", "run_times": ["r²SCAN and HSE06 on the channel's crystal (4 atoms): 11 s on 16 vCPUs (Intel Xeon).", "melt, quench and vibrations of the glass with PET-MAD, 6 runs (119 atoms): 1,343 to 1,456 s each on 4 vCPUs (Intel Xeon).", "r²SCAN relaxation of the glass in the DFT code, 6 runs (119 atoms): 259 to 943 s each on 16 vCPUs (AMD EPYC, Intel Xeon).", "levels of the glass in the DFT code, once with HSE06 and twice with dielectric-dependent PBE0, 6 runs (119 atoms): 403 to 967 s each on 16 vCPUs (AMD EPYC, Intel Xeon).", "melt and quench of the insulator on the channel with PET-MAD, 10 runs (300 atoms): 793 to 1,787 s each on 16 vCPUs (AMD EPYC, Intel Xeon).", "r²SCAN relaxation of the stack in the DFT code, 10 runs (390 atoms): 435 to 872 s each on 16 vCPUs (AMD EPYC, Intel Xeon)."]}